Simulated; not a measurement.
{"formula": "Cs3Tm3PuS8", "space_group": "R-3m", "property": "effective masses", "method": {"name": "r²SCAN+rVV10 without spin–orbit coupling or phonons, as the bare bands' conductivity masses, averaged over each edge's carriers at 300 K", "program": "Our DFT code and BoltzTraP2 26.3.1", "known_error": "We have no test on magnets or on bands as narrow as its electrons', whose masses depend strongly on the functional, and whose real carriers often hop as small polarons."}, "notes": ["A carrier's mass is the harmonic mean over directions.", "The distance to the next band is the least at one k-point, among the states within 0.1 eV of the edge.", "The masses are averaged over magnetic domains.", "A density-of-states mass is that of one band with both spins which would hold as many carriers.", "Real 4f levels, which are left out, can lie within the gap, and then take the place of a band edge.", "The moments are held in their order, which a real crystal may have lost at 300 K. Another order, even of nearly the same energy, can halve or double a heavy mass.", "Values are capped at 50 mₑ. A heavier mass is only rough, and the interpolation's noise can make it far too light.", "In reality an actinide's 5f bands are much changed by spin–orbit coupling and by correlation, which are left out, so the figures for any edge that is made of them are only a rough guide.", "Coordinates of k are in the reciprocal axes of the conventional cell.", "The remaining notes are on the crystal's structure and ground state.", "Tm is calculated as trivalent, with its 4f electrons held in the core, so their moment and levels are left out. Its PAW file is pslibrary's, regenerated with an added f projector that was set by agreement with VASP.", "Tm's empty 4f level may really lie below the conduction band, and narrow the gap.", "A partly filled 5f shell has several states in r²SCAN, and a calculation can end in one that is up to 0.1 eV per atom above the lowest, with another gap and another ranking of the magnetic orders.", "r²SCAN puts the filled 5f levels of plutonium too high and the empty ones too low, so the real gap may be much wider than r²SCAN's.", "The ground state's values with spin–orbit coupling are our DFT code's without it, plus the changes that VASP finds in r²SCAN, since our DFT code can't add it with our PAW files that hold 4f electrons in the core.", "r²SCAN+rVV10 can choose the wrong magnetic order, or give one to a crystal that really has none."], "caution": "Some of these results are doubtful; see the notes after them.", "structure": {"cell": {"a": 7.932, "c": 24.352}, "sites": [["Cs", "9d", 0.5, 0, 0.5], ["Tm", "9e", 0.5, 0, 0], ["Pu", "3a", 0, 0, 0], ["S", "6c", 0, 0, 0.2739], ["S", "18h", 0.1664, 0.8336, 0.0593]], "relaxed_in": "r²SCAN+rVV10", "starting_structure": "a calculated one from the Alexandria database"}, "values": {"electron_mass_mₑ": 9.6, "electron_masses_by_direction_mₑ": {"in the ab plane": 6.5, "along c": "over 50"}, "electron_density_of_states_mass_mₑ": 6.0, "effective_density_of_conduction_states_at_300_K_per_cm3": 3.7e+20, "conduction_bottom_at": "zone-boundary point k = (0, 0.5, 1)", "distance_to_the_next_conduction_band_of_its_spin_eV": 0.09, "distance_to_the_conduction_bottom_of_the_other_spin_eV": 1.15, "hole_mass_mₑ": 1.9, "hole_masses_by_direction_mₑ": {"in the ab plane": 1.3, "along c": 10}, "hole_density_of_states_mass_mₑ": 1.9, "effective_density_of_valence_states_at_300_K_per_cm3": 6.8e+19, "valence_top_at": "Γ", "distance_to_the_next_valence_band_of_its_spin_eV": 0.0, "distance_to_the_valence_top_of_the_other_spin_eV": 0.42}, "ground_state": {"method": "r²SCAN+rVV10", "program": "our DFT code", "energy_above_hull_meV_per_atom": 5, "magnetic_order_without_4f_moments": "ferromagnetic", "kind_of_order_is_decided_in_this_method": false}, "notes_on_the_results": {"notes": ["Electrons, whose edge lies at the zone-boundary point k = (0, 0.5, 1): 6.53 mₑ in the ab plane and 160 along c, with a harmonic mean of 9.61. Their density-of-states mass, that of one band with both spins which would hold as many carriers as all their valleys do, is 6.00 mₑ. At the edge's own wavevector, the next band of its spin lies 0.17 eV higher. Among the states within 0.1 eV of the edge, that vertical distance falls to about 0.09 eV. The other spin's edge lies about 1.15 eV higher.", "The gap of these bands, 0.81 eV, is well under HSE06's, 1.93, so their edges may be other states than the real ones, or have other shapes.", "The remaining notes are on the crystal's structure and ground state.", "The ground state's moments on plutonium are the spins alone, without the orbital moments that spin–orbit coupling brings. The real moments on plutonium, and their order, may be quite different, or they may vanish.", "The magnetic order is undecided, since the lowest states are too close to rank with confidence.", "The gap depends on the order: in r²SCAN+rVV10 and on the same k-points, another state, with opposed spins and no net moment, has a gap that is 0.14 eV wider.", "The ground state's band edges weren't searched for again with spin–orbit coupling, so its gap with that may be too wide."]}, "run_times": {"this_property": ["Our DFT code, r²SCAN+rVV10 single point with band energies, 6 runs (15 atoms, 96 k-points, spin-polarised): from 43 s (bands at 37 k-points) to 2.8 min (bands at 320 k-points) on 16 vCPUs, summing to 7.9 min.", "BoltzTraP2, band interpolation and Boltzmann transport (15 atoms, 8 bands, 554 irreducible k-points): 13 s on 4 vCPUs (AMD EPYC).", "Together these used 2.1 vCPU-hours."]}}